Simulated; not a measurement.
{"formula": "ZnMo2O4", "space_group": "P1", "property": "effective masses", "method": {"name": "r²SCAN+U without spin–orbit coupling or phonons, as the bare bands' conductivity masses, averaged over each edge's carriers at 300 K", "program": "The DFT code and BoltzTraP2 26.3.1"}, "notes": ["A carrier's mass is the harmonic mean over directions.", "The distance to the next band is the least at one k-point, among the states within 0.1 eV of the edge.", "The moments are held in their order, which a real crystal may have lost at 300 K. Another order, even of nearly the same energy, can halve or double a heavy mass.", "Values are capped at 50 mₑ. A heavier mass is only rough, and the interpolation's noise can make it far too light.", "These masses can depend strongly on the U, and with the same U two codes differed by a quarter in one of our tests. Real carriers in such a crystal may hop as small polarons, which are left out.", "The remaining notes are on the crystal's structure and ground state.", "The gap in r²SCAN+U may be too narrow, but a U on Mo or W can also open a gap in a crystal that is really a metal.", "r²SCAN+U can choose the wrong magnetic order, or give one to a crystal that really has none."], "caution": "Some of these results are doubtful; see the notes after them.", "structure": {"cell": {"a": 6.045, "b": 6.166, "c": 15.394, "alpha": 94.74, "beta": 89.87, "gamma": 119.25}, "sites": [["Zn", "1a", 0, 0, 0], ["Zn", "1a", 0.1739, -0.0045, 0.3881], ["Zn", "1a", 0.3717, 0.6583, 0.7153], ["Zn", "1a", 0.75, 0.2853, 0.0494], ["Zn", "1a", 0.8198, 0.3004, 0.3034], ["Zn", "1a", 0.8286, 0.3662, 0.6682], ["Mo", "1a", 0.1633, 0.5059, 0.5127], ["Mo", "1a", 0.2303, 0.0695, 0.6641], ["Mo", "1a", 0.305, 0.2778, 0.1765], ["Mo", "1a", 0.2977, 0.7886, 0.1811], ["Mo", "1a", 0.4886, 0.6436, 0.3449], ["Mo", "1a", 0.3278, 0.1662, 0.848], ["Mo", "1a", 0.3082, 0.7005, 0.9967], ["Mo", "1a", 0.6886, 0.5276, 0.5135], ["Mo", "1a", 0.6856, 0.007, 0.5108], ["Mo", "1a", 0.8039, 0.7774, 0.1755], ["Mo", "1a", 0.8181, 0.1454, 0.8446], ["Mo", "1a", 0.8024, 0.6419, 0.8426], ["O", "1a", 0.1649, 0.4767, 0.2573], ["O", "1a", 0.1443, 0.3222, 0.933], ["O", "1a", 0.3371, 0.8155, 0.4336], ["O", "1a", 0.141, 0.8507, 0.9194], ["O", "1a", 0.351, 0.3531, 0.4302], ["O", "1a", 0.4245, 0.0545, 0.0858], ["O", "1a", 0.4501, 0.5917, 0.1027], ["O", "1a", 0.5051, 0.6979, 0.5893], ["O", "1a", 0.5439, 0.2123, 0.5848], ["O", "1a", 0.6361, 0.9387, 0.2614], ["O", "1a", 0.6494, 0.4726, 0.2562], ["O", "1a", 0.4665, 0.4263, 0.7515], ["O", "1a", 0.4747, -0.0034, 0.755], ["O", "1a", 0.8254, 0.8136, 0.4274], ["O", "1a", 0.8223, 0.3175, 0.4322], ["O", "1a", 0.6735, 0.3379, 0.9238], ["O", "1a", 0.6535, 0.8375, 0.9272], ["O", "1a", 0.9452, 0.1048, 0.1104], ["O", "1a", 1.0226, 0.6933, 0.601], ["O", "1a", 0.9896, 0.6222, 0.0862], ["O", "1a", 1.019, 0.2065, 0.5971], ["O", "1a", 0.9932, 0.4712, 0.7776], ["O", "1a", 0.9798, 0.9579, 0.7693], ["O", "1a", 1.1424, 0.9769, 0.2577]], "relaxed_in": "r²SCAN+U (U = 2.7 eV on Mo)", "starting_structure": "a calculated one from the Materials Project"}, "values": {"electron_mass_mₑ": 0.49, "electron_masses_by_direction_mₑ": {"at 28° from b": 0.46, "at 5° from the normal to the bc plane": 0.48, "at 2° from [01−1]": 0.52}, "electron_density_of_states_mass_mₑ": 0.47, "effective_density_of_conduction_states_at_300_K_per_cm3": 8.1e+18, "distance_to_the_next_conduction_band_of_its_spin_eV": 0.45, "hole_mass_mₑ": 22, "hole_masses_by_direction_mₑ": {"along a": 9.8, "at 10° from c": "over 50", "at 10° from the normal to the ac plane": "over 50"}, "hole_density_of_states_mass_mₑ": 12, "effective_density_of_valence_states_at_300_K_per_cm3": 1e+21, "distance_to_the_next_valence_band_of_its_spin_eV": 0.02}, "ground_state": {"method": "r²SCAN+U", "program": "dft", "energy_above_hull_meV_per_atom": 75, "magnetic_order": "antiferromagnetic"}, "notes_on_the_results": {"notes": ["Holes: 9.81 mₑ along a, 51 at 10° from c and 64 at 10° from the normal to the ac plane, with a harmonic mean of 21.9. Their density-of-states mass, with all bands and valleys, is 11.9 mₑ. At the edge's own wavevector, the next band of its spin lies 0.09 eV lower. Among the states within 0.1 eV of the edge, that vertical distance falls to about 0.02 eV.", "The magnetic cell is twice as large as the crystal's primitive cell. That folds the bands, so the next band can be the same one, brought from another wavevector.", "The remaining notes are on the crystal's structure and ground state.", "The crystal's relaxation moved far from the starting structure.", "The crystal lies 75 meV per atom above another structure of this formula, one from the Materials Project in space group Fd-3m.", "A U works against bonds between atoms of Mo or W, and favours moments in their place. In this crystal, atoms of Mo or W have moments, and their polyhedra share edges or faces. Not all such neighbours really bond. But if these do, their moments, their couplings and the gap may be false, and a form with shorter bonds may be more stable. An oxide may also seem much more stable than it is: of 36 with such moments, the U lowered the energy above the hull in 28, and by over 100 meV per atom in 11."], "on_the_method": {"known_error": "We have no test on magnets or on bands as narrow as its holes', whose masses depend strongly on the functional and the U, and whose real carriers often hop as small polarons."}}, "run_times": {"this_property": ["r²SCAN+U single point with band energies, 10 runs (84 atoms, 48 k-points, spin-polarised): from 13 min (bands at 1 k-point) to 36 min (bands at 160 k-points) on 16 vCPUs (Intel Xeon), summing to 4.1 h.", "BoltzTraP2, band interpolation and Boltzmann transport (84 atoms, 30 bands, 468 irreducible k-points): 8 s on 4 vCPUs (AMD EPYC).", "Together these used 66 vCPU-hours."]}}